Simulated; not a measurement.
{"formula": "Li5VCl8", "space_group": "Cmmm", "property": "effective masses", "method": {"name": "r²SCAN+U without spin–orbit coupling or phonons, as the bare bands' conductivity masses, averaged over each edge's carriers at 300 K", "program": "The DFT code and BoltzTraP2 26.3.1"}, "notes": ["A carrier's mass is the harmonic mean over directions.", "The distance to the next band is the least at one k-point, among the states within 0.1 eV of the edge.", "The moments are held in their order, which a real crystal may have lost at 300 K. Another order, even of nearly the same energy, can halve or double a heavy mass.", "Values are capped at 50 mₑ. A heavier mass is only rough, and the interpolation's noise can make it far too light.", "These masses can depend strongly on the U, and with the same U two codes differed by a quarter in one of our tests. Real carriers in such a crystal may hop as small polarons, which are left out.", "The remaining notes are on the crystal's structure and ground state.", "In our tests on five chlorides and bromides, the gap in r²SCAN with a U was up to 1.5 eV too narrow.", "r²SCAN+U can choose the wrong magnetic order, or give one to a crystal that really has none."], "caution": "Some of these results are doubtful; see the notes after them.", "structure": {"cell": {"a": 7.199, "b": 10.332, "c": 7.21}, "sites": [["Li", "2a", 0, 0, 0], ["Li", "8m", 0.25, 0.25, 0.2363], ["V", "2d", 0, 0, 0.5], ["Cl", "4i", 0, 0.2438, 0], ["Cl", "4j", 0, 0.2357, 0.5], ["Cl", "8o", 0.2335, 0, 0.2668]], "relaxed_in": "r²SCAN+U (U = 1 eV on V)", "starting_structure": "a calculated one, made by putting other elements into a structure from the Materials Project or the Crystallography Open Database and relaxing it with the learned potential PET-OMat"}, "values": {"electron_mass_mₑ": 15, "electron_masses_by_direction_mₑ": {"along a": 5.1, "along c": "over 50", "along b": "over 50"}, "electron_density_of_states_mass_mₑ": 12, "effective_density_of_conduction_states_at_300_K_per_cm3": 1e+21, "distance_to_the_next_conduction_band_of_its_spin_eV": 1.15, "hole_mass_mₑ": 33, "hole_masses_by_direction_mₑ": {"along a": 20, "along c": 38, "along b": "over 50"}, "hole_density_of_states_mass_mₑ": 18, "effective_density_of_valence_states_at_300_K_per_cm3": 1.9e+21, "distance_to_the_next_valence_band_of_its_spin_eV": 0.0}, "ground_state": {"method": "r²SCAN+U", "program": "dft", "energy_above_hull_meV_per_atom": 0, "magnetic_order": "antiferromagnetic", "kind_of_order_is_decided_in_this_method": false}, "notes_on_the_results": {"notes": ["Electrons: 5.11 mₑ along a, 790 along c and 940 along b, with a harmonic mean of 15.1. Their density-of-states mass, with all bands and valleys, is 11.7 mₑ. At the edge's own wavevector, the next band of its spin lies 1.21 eV higher. Among the states within 0.1 eV of the edge, that vertical distance falls to about 1.15 eV.", "Holes: 20.0 mₑ along a, 37.5 along c and 66 along b, with a harmonic mean of 32.7. Their density-of-states mass, with all bands and valleys, is 18.0 mₑ. At the edge's own wavevector, the next band of its spin lies 0.03 eV lower. Among the states within 0.1 eV of the edge, that vertical distance falls to zero.", "The gap of these bands, 1.70 eV, is well under HSE06's, 3.08, but HSE06 can overstate the gaps of such compounds, so either may be the nearer.", "The magnetic cell is twice as large as the crystal's primitive cell. That folds the bands, so the next band can be the same one, brought from another wavevector.", "The remaining notes are on the crystal's structure and ground state.", "The magnetic order is undecided, since the lowest states are too close to rank with confidence.", "The gap depends on the order: in r²SCAN+U and on the same k-points, another state, with a net moment of 2.0 μB per formula unit, has a gap that is 0.14 eV narrower."], "on_the_method": {"known_error": "We have no test on magnets or on bands as narrow as its electrons' and holes', whose masses depend strongly on the functional and the U, and whose real carriers often hop as small polarons."}}, "run_times": {"this_property": ["r²SCAN+U single point with band energies, 4 runs (28 atoms, 72 k-points, spin-polarised): from 12 s (bands at 24 k-points) to 2.3 min (bands at 320 k-points) on 16 vCPUs, summing to 5.5 min.", "BoltzTraP2, band interpolation and Boltzmann transport (28 atoms, 6 bands, 68 irreducible k-points): 2 s on 4 vCPUs (AMD EPYC).", "Together these used 87 vCPU-minutes."]}}